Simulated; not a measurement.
{"formula": "Cr2RuPt9", "space_group": "P4/mmm", "property": "electric field gradients and quadrupole couplings", "method": {"name": "r²SCAN", "program": "dft", "known_error": "In our tests on 74 crystals, none a known magnet or with a U, 83 quadrupole couplings lay typically 10% from the measured ones, but small ones can be far off, and in four salts with nearly degenerate d orbitals Fe's Mössbauer splittings were mostly 1.6 to 3 times too large."}, "notes": ["Spin–orbit coupling is left out, which can move the gradients at and beside Pt. In our tests it moved some heavy elements' by next to nothing, and Bi's in Bi₂Se₃ by over half.", "The gradients are those of the magnetic state, whose order, uneven filling of the orbitals or slight distortion can give a site a gradient or an asymmetry that the structure's symmetry forbids.", "The remaining notes are on the crystal's structure and ground state.", "r²SCAN puts the magnetic metals Cr, Fe and Co too low in energy beside many of their compounds, so one that has been made can seem unstable, most of all where that element is among its competing phases.", "The magnetic orders were compared without spin–orbit coupling, which is strong on Ru, and can change which is lowest.", "r²SCAN can give a metal moments that are too large, or that the real one lacks, and can choose the wrong order."], "caution": "Some of these results are doubtful; see the notes after them.", "values": {"sites": null}, "structure": {"cell": {"a": 3.907, "c": 11.742}, "sites": [["Cr", "2g", 0, 0, 0.3357], ["Ru", "1a", 0, 0, 0], ["Pt", "1c", 0.5, 0.5, 0], ["Pt", "2e", 0, 0.5, 0.5], ["Pt", "2h", 0.5, 0.5, 0.3335], ["Pt", "4i", 0, 0.5, 0.1679]], "relaxed_in": "r²SCAN", "starting_structure": "a calculated one from the Alexandria database"}, "ground_state": {"method": "r²SCAN", "program": "dft", "energy_above_hull_meV_per_atom": 35, "magnetic_order": "ferrimagnetic"}, "notes_on_the_results": {"notes": ["The gradients are for atoms at rest. Vzz is the tensor's principal value of largest size, in 10²¹ V/m², and η its asymmetry. A site's number counts its element's sites in the structure's order. None is given as a value, since a gradient at Pt didn't settle.", "The gradient at Pt1 didn't settle, since its Vzz of about +0.75 changes by 0.53 on a coarser mesh of k-points.", "At Pt2, Vzz = −6.55 at right angles to c and η = 0.64.", "At Pt3, Vzz = −5.63 along c and η = 0.", "At Pt4, Vzz = −2.31 at right angles to c and η = 0.01. A coarser mesh of k-points changes it by 18%.", "By Löwdin's projections, Pt2's d orbitals hold 8.97 electrons, and dxy + dx²−y² − (dxz + dyz)/2 − dz² is +0.05, with z along the axis of Vzz; Pt3's d orbitals hold 8.95 electrons, and dxy + dx²−y² − (dxz + dyz)/2 − dz² is +0.07, with z along the axis of Vzz; Pt4's d orbitals hold 8.94 electrons, and dxy + dx²−y² − (dxz + dyz)/2 − dz² is +0.03, with z along the axis of Vzz. These counts move charge from anions to cations, so they compare only between sites with like neighbours, and to about 0.03 electron. A positive imbalance makes Vzz more positive, but uneven p orbitals, which aren't counted, often outweigh it.", "Vzz at other sites: Cr −0.79, Ru −0.31. Vzz at Ru is unsure, since it changes much with the k-points.", "At another element's site that isn't called unsure, a coarser mesh of k-points may change the gradient by up to a quarter, or by 0.04 × 10²¹ V/m² where it is small."]}, "run_times": {"this_property": ["r²SCAN single point with electric field gradients, 2 runs (12 atoms, spin-polarised, 800 eV cutoff): 79 s (486 k-points) and 4.5 min (1,024 k-points) on 16 vCPUs (Intel Xeon).", "r²SCAN single point (12 atoms, 486 k-points, spin-polarised): 70 s on 16 vCPUs (Intel Xeon).", "Together these used 1.9 vCPU-hours."]}}